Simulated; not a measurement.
{"formula": "La4ScTe5", "space_group": "R-3m", "property": "relaxed structure and formation energy", "method": {"name": "r²SCAN+rVV10", "program": "dft", "known_error": "On compounds with a large volume per atom in our tests, it missed measured formation enthalpies by 0.06 eV per atom and volumes by 1.7% on average. Its competing phases and elements may have used one too. Put on one zero, their energies agreed within 0.13 meV per atom in nine of ten, but about one magnetic run in fifty ended in another state."}, "notes": ["A learned potential took the relaxation's first steps, and DFT finished it. No distortion of lower symmetry was looked for, except any that an order of spins or orbitals brings, so the crystal may be unstable against one.", "The values with spin–orbit coupling rest on a further run, with no atom moved. All the others leave it out.", "The hull is built from a list of measured and predicted phases of these elements, in the same method. Most of those were relaxed by a learned potential and then loosely by DFT, which in a few left the potential's cell as it was.", "In our tests the cohesive energies of 22 transition metals missed by 0.4 eV per atom on average, and a compound carries its elements' errors in proportion.", "The states at the Fermi level are averaged over about 0.1 eV.", "A label such as La1 counts that element's sites, in the structure's order.", "The formation energy is relative to double hcp La, hcp Sc (ferromagnetic in r²SCAN+rVV10, unlike the real metal; the moments lower that metal by about 40 meV per Sc atom) and trigonal Te.", "Our list of phases has no other structure of this formula, so none was compared."], "structure": {"cell": {"a": 4.44, "c": 56.033}, "sites": [["La", "6c", 0, 0, 0.2015], ["La", "6c", 0, 0, 0.396], ["Sc", "3a", 0, 0, 0], ["Te", "3b", 0, 0, 0.5], ["Te", "6c", 0, 0, 0.0971], ["Te", "6c", 0, 0, 0.306]], "relaxed_in": "r²SCAN+rVV10", "before_relaxation": {"source": "a calculated one from the Alexandria database", "space_group": "R-3m", "cell": {"a": 4.486, "c": 55.458}, "sites": [["La", "6c", 0, 0, 0.2014], ["La", "6c", 0, 0, 0.396], ["Sc", "3a", 0, 0, 0], ["Te", "3b", 0, 0, 0.5], ["Te", "6c", 0, 0, 0.0971], ["Te", "6c", 0, 0, 0.3058]]}}, "values": {"formation_energy_eV_per_atom": -1.718, "energy_above_hull_meV_per_atom": 29, "cohesive_energy_eV_per_atom": 5.08, "band_gap_eV": 0.0, "states_at_fermi_level_per_eV_per_atom": 0.69, "unenhanced_sommerfeld_coefficient_mJ_per_K2_per_mol_of_atoms": 1.63, "density_g_per_cm3": 6.45, "volume_Å3_per_atom": 31.88, "magnetic_order": "none", "formation_energy_with_spin_orbit_eV_per_atom": -1.711, "band_gap_with_spin_orbit_eV": 0.0, "states_at_fermi_level_with_spin_orbit_per_eV_per_atom": 0.69, "dimensions_of_bonding": 3, "is_polar": false, "nearest_neighbours_Å": {"Sc–Te": 2.99, "La–Te": 3.21}, "neighbours": {"La1": "6 Te at 3.22 Å [LaTe₆ octahedron]", "La2": "6 Te (3 at 3.21 and 3 at 3.24 Å) [LaTe₆ octahedron, angles 87 to 93°]", "Sc": "6 Te at 2.99 Å [ScTe₆ octahedron, angles 84 to 96°]", "Te1": "6 La at 3.22 Å", "Te2": "6 La (3 at 3.21 and 3 at 3.22 Å)", "Te3": "3 Sc at 2.99 Å and 3 La at 3.24 Å"}, "lowest_mixture_of_other_formulas": [{"formula": "LaTe", "space_group": "Fm-3m", "share_of_atoms": 0.8, "formation_energy_eV_per_atom": -1.842, "structure_is_from": "the Materials Project"}, {"formula": "ScTe", "space_group": "P6_3/mmc", "share_of_atoms": 0.2, "formation_energy_eV_per_atom": -1.363, "structure_is_from": "the Materials Project"}], "energy_above_that_mixture_meV_per_atom": 29}, "notes_on_the_results": {"notes": ["Through its 6 Te, La1 shares edges with 12 La, and corners with 6 La (La–Te–La 180°). Through its 6 Te, La2 shares edges with 9 La and 3 Sc, and corners with 3 La (La–Te–La 180°) and 3 Sc. Through its 6 Te, Sc shares edges with 6 La and 6 Sc, and corners with 6 La.", "The relaxed crystal is itself among the listed phases, one from Alexandria.", "No lower state came from starting with parallel or opposed spins."]}, "run_times": {"relaxation_and_ground_state": ["The learned potential PET-MAD, first guess at the structure, which DFT may not use (10 atoms): 16 s on 4 vCPUs (AMD EPYC).", "r²SCAN+rVV10 single point, 5 runs (10 atoms): from 13 s (128 k-points, light settings) to 23 s (128 k-points, spin-polarised, light settings) on 4 vCPUs (AMD EPYC), summing to 89 s.", "r²SCAN+rVV10 single point, 4 runs: from 13 s to 22 s (both of those: 20 atoms, 64 k-points, spin-polarised, light settings) on 16 vCPUs (AMD EPYC), summing to 68 s.", "r²SCAN+rVV10 relaxation (10 atoms, 169 k-points, 5 steps): 15 s on 16 vCPUs (AMD EPYC).", "r²SCAN+rVV10 single point with band energies (10 atoms, 169 k-points, bands at 88 k-points): 16 s on 16 vCPUs (AMD EPYC).", "r²SCAN+rVV10 single point with density of states (10 atoms, 100 k-points, 800-point k-mesh for the density of states): 12 s on 16 vCPUs (AMD EPYC).", "r²SCAN+rVV10+SOC single point with density of states (10 atoms, 100 k-points, 800-point k-mesh for the density of states): 40 s on 16 vCPUs (AMD EPYC).", "Together these used 47 vCPU-minutes."]}}